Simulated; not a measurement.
{"formula": "Zn4Se3S", "space_group": "P-43m", "property": "point defect", "of": {"defect": "F on S's site"}, "method": {"name": "r²SCAN supercell at one k-point, searched from several starting structures in PBEsol, corrected for its size, and set against HSE06's band edges, with the energies of the states that are stable or nearly so from a larger supercell of 96 atoms", "program": "VASP 6.6.1, with our DFT code for the band edges and the permittivity, and pydefect 0.10.1 for the correction", "known_error": "Twenty donors' levels were 0.15 eV from measured ones on average, but the seven deeper than 0.1 eV were 0.4 off and the worst 1.4; formation energies were 0.5 eV off for Schottky and Frenkel pairs, nearly all in halides, and a like calculation of neutral oxygen vacancies was 0.8 eV off; those tests had no larger supercell."}, "notes": ["Charges from +1 to −1 were calculated, in a supercell of 48 atoms whose images lie 9.7 Å apart. There, at one mean-value k-point, away from Γ, VASP relaxed nine defect structures with PBEsol, and then, with r²SCAN, the best at each charge that the defect held. A relaxation stops, often at its first step in the second functional, once it is predicted to gain under 4 meV more in the first or 8 meV in the second, and that gain is counted. One that runs out of steps may have up to 50 meV left. The size correction (after Kumagai and Oba) uses a static permittivity of 9.3.", "The remaining notes are on the crystal's structure and ground state.", "The gap in r²SCAN is typically 20 to 30% too narrow, by our tests."], "caution": "Some of these results are doubtful; see the notes after them.", "values": {"host_band_gap_eV": 2.58, "stable_charges": [1, -1], "transition_levels": [{"charges": "+1/-1", "above_valence_band_eV": 2.1, "below_conduction_band_eV": 0.49}], "formation_energy_with_fermi_level_at_valence_band_top_eV": {"+1": -0.35, "-1": 3.84}, "formation_energy_with_fermi_level_in_mid_gap_eV": 0.94, "growth_for_these_energies": {"favours_the_defect": "most", "chemical_potentials_from_elements_at_0_K_eV": {"F": -3.89, "S": -1.96}, "in_equilibrium_with": ["the phases into which the crystal would decompose, in its place", "elemental Zn", "solid ZnSe from the Materials Project", "solid ZnF₂ from the Materials Project"]}}, "structure": {"cell": {"a": 5.597}, "sites": [["Zn", "4e", 0.2436, 0.2436, 0.2436], ["Se", "3c", 0, 0.5, 0.5], ["S", "1a", 0, 0, 0]], "relaxed_in": "r²SCAN", "starting_structure": "an ordered model of a disordered alloy, made by putting other elements into a structure from the Materials Project or the Crystallography Open Database and relaxing it with the learned potential PET-OMat"}, "ground_state": {"method": "r²SCAN", "program": "our DFT code", "energy_above_hull_meV_per_atom": 7, "magnetic_order": "none"}, "notes_on_the_results": {"notes": ["Aligned by the mean electrostatic potential, HSE06's valence-band top lies 0.36 eV below r²SCAN's, and its conduction-band bottom 0.21 eV above r²SCAN's, whose gap is 2.02 eV with the supercell's settings. Unless it is said below, a deep level stays put while those edges move, so its depth changes by that edge's shift.", "With r²SCAN, VASP also relaxed the states that are stable or nearly so in a larger supercell, of 96 atoms whose images lie 13.7 Å apart, and corrected them likewise. That changed their energies by +0.01 eV at +1, −0.02 eV at 0 and −0.03 eV at −1. The results include those changes, while the structures and any other state's energy are the first cell's. Counting from the valence-band top, the first cell alone gave (+1/−1) at 2.12 eV.", "The level (+1/−1) takes more than one electron at once (negative U), and there the charge 0 lies 0.41 eV higher with its electron self-trapped (and its self-interaction taken out).", "At a charge of +1, it has 2 Zn at 2.02 Å, where S had 4 Zn at 2.36 Å, and lies 0.6 Å off the site. At a charge of −1, it has 2 Zn at 2.00 Å, where S had 4 Zn at 2.36 Å, and lies 1.2 Å off the site, and 2 Zn atoms have moved 0.7 Å towards the defect's site.", "These energies put the crystal 7 meV per atom above its competing phases of other formulas, which is within the functional's error, so it is taken as level with them, which narrows the chemical potentials' range or fixes them.", "These further numbers aren't settled. The distortion that traps the electron costs 1.40 eV, so that its light would peak at 1.10 eV.", "With the Fermi level at the valence-band top, the formation energy is 2.15 eV at a charge of 0. By these runs that charge is never stable.", "F₂ is taken as no richer than at 1000 K and 1 bar, and all else is at 0 K. With the Fermi level less than 0.35 eV above the valence-band top its energy is below zero, so it would form until it had pushed the Fermi level back.", "Only the nearest neighbours are listed, so longer bonds may be left out. HSE06 often makes so wide a gap too narrow, by a few tenths of an eV or, in the widest, by over 2 eV, so levels may lie further from one edge or both than is given, and one just inside the true gap may be missed. The edges' error also passes into the formation energies of charged states, and of those with a shallow or localised carrier."]}, "run_times": {"this_property": ["Our DFT code, r²SCAN single point (8 atoms, 54 k-points): 5 s on 4 vCPUs (AMD EPYC).", "Our DFT code, HSE06 single point (8 atoms, 54 k-points): 9 s on 16 vCPUs (AMD EPYC).", "Our DFT code, r²SCAN single point with band energies (8 atoms, 108 k-points, bands at 4 k-points): 7 s on 4 vCPUs (AMD EPYC).", "Our DFT code, r²SCAN DFPT Γ-point phonons, permittivity and Born charges with their ground state (8 atoms, 5×5×5 k-mesh, 5×5×5 k-mesh for the density and further k-points of its own for the field's response): 20 s on 16 vCPUs (AMD EPYC).", "pydefect, finite-size charge corrections, 13 runs: 2 s each on 4 vCPUs (AMD EPYC), summing to 26 s.", "Its runs, timed or not, include those on the perfect crystal, and any on an element, but not those behind its hull of competing phases."]}}